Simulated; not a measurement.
{"material": "amorphous Si₆₈Mg₃₂ oxynitride with 48% N", "family": "silicate glasses and oxynitrides", "design": {"base": "Si", "second": "Mg", "second_percent": 32, "third": null, "third_percent": 0, "fourth": null, "fourth_percent": 0, "nitrogen": 48}, "nominal_atomic_percent": {"Mg": 13.59, "N": 27.62, "O": 29.92, "Si": 28.88}, "method": "One cell of this glass, which learned potentials quenched from the melt and DFT then relaxed. One cell's values scatter about the glass's. Springs kept the hot anions from pairing. So fast a quench leaves more disorder than a real glass has, and the composition may really crystallise or unmix. VASP then calculated the cells in r²SCAN+rVV10 at one k-point, without spin. A cell counts as relaxed if no force is over 0.15 eV/Å. A learned potential proposes how the ions follow a strain or a field, and directions in which it slides are pinned. That can leave one cell's modulus a fifth too high. The moduli are Voigt's averages, an upper bound. Neighbours are counted within 1.32 times the cation's usual distance to its three nearest anions, and their means are over the cations. The mean bond length averages each kind of bond's median. The formation energy is from the elements' crystals and molecules, whose runs had their own cutoff and k-meshes, with no correction. The electrons' responses are plain r²SCAN's. The spectrum is of independent electrons on a finer mesh, with the empty bands raised by HSE06's shift. Tauc's line is fitted where α is 30,000 to 200,000 per cm, and no gap is given where it ends well below the cells' lowest transitions. The index is at 633 nm, from ε∞ in a finite field, with that spectrum's dispersion.", "check_against_measurements": {"summary": "Against measurements on dense films and bulk glasses of oxides and oxynitrides, this method's mean error, and its root-mean-square error in a change, were: density 1% low and 5% (45 cases); Young's modulus 18% low and 21% (29 cases); index 1% high and 3% (34 cases); dielectric constant κ 3% low and 37% (76 cases); Tauc gap 13% low and 23% (31 cases, and 1 with no value). Over amorphous materials of all sorts, they were 1% high and 2% for 50 bond lengths, and 1% high and 13% for 53 coordination numbers. No formation energy or thermal conductivity was compared.", "properties": {"density": {"bar": "met", "least_change_taken_as_resolved": "12%"}, "Young's modulus": {"bar": "missed, with an error in a change of 21% (23% among films), against a bar of 11% and 64% for predicting no change", "least_change_taken_as_resolved": "26%"}, "refractive index": {"bar": "missed, with an error in a change of 4.1% among films, against a bar of 3.5% and 19% for predicting no change", "least_change_taken_as_resolved": "7%"}, "dielectric constant κ": {"bar": "missed, with an error in a change of 37% (45% among films), against a bar of 15% and 90% for predicting no change", "least_change_taken_as_resolved": "45%"}, "Tauc gap": {"bar": "missed, with an error in a change of 23%, against a bar of 9% and 39% for predicting no change", "least_change_taken_as_resolved": "26%"}, "mean bond length": {"bar": "missed, with an error in a change of 2.7% among films, against a bar of 2% and 22% for predicting no change", "least_change_taken_as_resolved": "4%"}, "mean coordination number": {"bar": "missed, with an error in a change of 13% (15% among films), against a bar of 10% and 69% for predicting no change", "least_change_taken_as_resolved": "17%"}}}, "atoms_in_the_cell": {"Mg": 14, "N": 28, "O": 30, "Si": 29}, "density_g_per_cm3": 2.845, "youngs_modulus_gpa": 158.484, "mean_coordination": 4.186, "mean_bond_length_angstrom": 1.837, "formation_energy_ev_per_atom": -2.037, "bulk_modulus_gpa": 107.295, "shear_modulus_gpa": 63.2, "failures": [], "structure_from_the_learned_potential": {"cubic_cell_side_angstrom": 10.591, "positions_angstrom": {"Mg": [[2.837, 7.225, 5.109], [6.474, 6.774, 1.045], [8.695, 7.818, 5.651], [2.438, 2.625, 9.628], [8.078, 5.354, 2.815], [6.88, 9.418, 3.516], [0.631, 5.657, 0.467], [7.145, 8.363, 8.958], [1.15, 2.926, 5.881], [4.189, 1.733, 7.304], [9.329, 1.578, 6.429], [1.296, 8.674, 2.876], [9.648, 1.292, 0.01], [1.818, 5.993, 8.426]], "N": [[0.06, 5.015, 2.337], [4.57, 7.496, 0.403], [1.29, 2.832, 3.629], [0.8, 0.913, 6.432], [0.48, 10.532, 3.695], [5.567, 4.386, 6.807], [4.174, 3.496, 2.88], [0.504, 1.751, 9.258], [8.615, 9.725, 2.536], [7.988, 5.071, 6.557], [2.385, 9.296, 5.052], [3.23, 3.229, 5.711], [8.566, 1.195, 4.421], [8.548, 0.242, 7.822], [10.22, 3.431, 7.261], [0.598, 9.681, 8.548], [6.749, 4.4, 9.157], [5.998, 6.923, 8.068], [3.027, 1.099, 3.701], [3.417, 9.331, 2.463], [6.286, 1.626, 9.202], [5.714, 0.24, 6.951], [10.222, 1.717, 2.067], [3.308, 6.036, 6.973], [8.839, 8.122, 7.868], [4.807, 0.944, 1.043], [0.397, 7.207, 9.647], [1.231, 4.386, 9.554]], "O": [[8.797, 3.566, 3.25], [6.12, 5.44, 2.654], [9.7, 9.787, 0.003], [6.646, 2.056, 2.519], [10.524, 6.167, 7.216], [4.673, 8.243, 6.16], [6.722, 3.342, 4.625], [1.142, 8.686, 0.993], [5.616, 9.616, 9.658], [3.692, 6.52, 2.665], [8.804, 5.771, 9.079], [9.203, 3.38, 9.994], [7.115, 8.902, 5.402], [5.499, 3.421, 0.57], [2.063, 0.992, 1.348], [3.2, 9.838, 10.399], [9.1, 6.632, 4.013], [4.158, 3.2, 8.88], [7.954, 5.35, 0.878], [3.586, 8.121, 8.531], [2.779, 1.006, 8.333], [4.268, 5.499, 4.71], [7.47, 2.38, 6.903], [10.542, 4.808, 5.099], [5.876, 8.109, 2.567], [1.171, 6.998, 3.986], [7.693, 8.149, 0.292], [5.091, 10.086, 4.455], [10.212, 9.244, 5.99], [7.5, 0.227, 0.411]], "Si": [[0.926, 10.15, 5.37], [3.492, 10.114, 4.056], [9.785, 6.919, 8.52], [4.217, 8.678, 9.912], [5.212, 2.477, 1.852], [6.963, 3.725, 6.147], [1.338, 1.244, 2.85], [1.213, 0.662, 8.143], [4.46, 7.246, 7.458], [3.354, 10.589, 1.227], [5.994, 0.463, 10.41], [5.617, 3.193, 9.542], [4.628, 5.208, 3.141], [0.031, 3.341, 8.951], [4.369, 7.902, 2.017], [9.726, 4.863, 6.557], [8.158, 4.658, 10.061], [8.365, 9.469, 0.912], [7.026, 0.969, 7.726], [9.671, 9.58, 7.629], [0.469, 8.854, 10.143], [4.033, 4.699, 6.14], [10.421, 3.357, 2.749], [10.574, 5.923, 3.809], [7.689, 2.415, 3.709], [5.708, 9.529, 5.91], [6.614, 5.415, 7.775], [9.475, 0.44, 3.187], [3.074, 2.763, 4.033]]}}, "structure_relaxed_by_dft": {"cubic_cell_side_angstrom": 10.576, "positions_angstrom": {"Mg": [[2.84, 7.211, 5.118], [6.459, 6.755, 1.024], [8.688, 7.805, 5.631], [2.443, 2.608, 9.595], [8.037, 5.347, 2.835], [6.867, 9.404, 3.512], [0.64, 5.633, 0.471], [7.146, 8.371, 8.941], [1.154, 2.902, 5.893], [4.172, 1.735, 7.272], [9.307, 1.566, 6.415], [1.308, 8.654, 2.873], [9.621, 1.29, 0.018], [1.802, 5.97, 8.408]], "N": [[0.079, 4.999, 2.337], [4.551, 7.489, 0.39], [1.275, 2.823, 3.642], [0.79, 0.9, 6.422], [0.479, 10.505, 3.692], [5.57, 4.412, 6.786], [4.145, 3.502, 2.878], [0.495, 1.727, 9.247], [8.614, 9.678, 2.538], [7.991, 5.07, 6.541], [2.39, 9.276, 5.048], [3.228, 3.218, 5.721], [8.542, 1.178, 4.411], [8.53, 0.229, 7.805], [10.211, 3.415, 7.253], [0.6, 9.652, 8.529], [6.74, 4.406, 9.149], [6.0, 6.932, 8.063], [3.016, 1.099, 3.71], [3.418, 9.331, 2.456], [6.294, 1.635, 9.202], [5.698, 0.242, 6.945], [10.209, 1.712, 2.07], [3.304, 6.029, 6.983], [8.833, 8.09, 7.846], [4.8, 0.956, 1.045], [0.4, 7.191, 9.65], [1.232, 4.363, 9.541]], "O": [[8.786, 3.563, 3.263], [6.094, 5.441, 2.659], [9.685, 9.772, 10.571], [6.64, 2.086, 2.49], [10.534, 6.141, 7.223], [4.675, 8.217, 6.128], [6.701, 3.33, 4.617], [1.151, 8.702, 0.995], [5.624, 9.614, 9.656], [3.67, 6.523, 2.654], [8.794, 5.751, 9.064], [9.189, 3.361, 9.999], [7.115, 8.891, 5.393], [5.455, 3.441, 0.559], [2.065, 1.008, 1.351], [3.193, 9.841, 10.374], [9.083, 6.623, 4.0], [4.158, 3.194, 8.827], [7.95, 5.339, 0.895], [3.602, 8.158, 8.494], [2.772, 1.01, 8.302], [4.219, 5.496, 4.705], [7.456, 2.378, 6.888], [10.533, 4.803, 5.088], [5.87, 8.102, 2.551], [1.171, 6.989, 3.988], [7.683, 8.128, 0.279], [5.096, 10.077, 4.443], [10.196, 9.218, 5.972], [7.5, 0.226, 0.428]], "Si": [[0.929, 10.124, 5.366], [3.493, 10.101, 4.052], [9.78, 6.9, 8.52], [4.216, 8.684, 9.89], [5.188, 2.498, 1.845], [6.953, 3.731, 6.135], [1.331, 1.239, 2.851], [1.208, 0.649, 8.127], [4.459, 7.242, 7.446], [3.35, 0.007, 1.222], [5.996, 0.478, 10.41], [5.606, 3.2, 9.517], [4.596, 5.21, 3.137], [0.03, 3.318, 8.947], [4.358, 7.898, 2.003], [9.725, 4.848, 6.551], [8.148, 4.646, 10.058], [8.358, 9.441, 0.913], [7.015, 0.969, 7.719], [9.658, 9.553, 7.616], [0.474, 8.841, 10.128], [4.023, 4.695, 6.145], [10.405, 3.351, 2.753], [10.563, 5.913, 3.798], [7.672, 2.406, 3.702], [5.704, 9.515, 5.902], [6.623, 5.424, 7.767], [9.458, 0.422, 3.179], [3.055, 2.761, 4.041]]}}, "run_times": ["melt and quench on the learned potential PET-MAD-S 1.6 (with VASP's single points, to correct its pressure), 6 runs (101 to 102 atoms): 9,285 to 9,705 s each on 4 vCPUs (AMD EPYC).", "r²SCAN+rVV10 relaxation in VASP, 6 runs (101 to 102 atoms): 231 to 382 s each on 16 vCPUs (AMD EPYC).", "r²SCAN response to a field in VASP, 4 runs (101 to 102 atoms): 354 to 808 s each on 16 vCPUs (AMD EPYC, Intel Xeon).", "r²SCAN+rVV10 force constants in VASP, 4 runs (101 to 102 atoms): 341 to 593 s each on 16 vCPUs (AMD EPYC, Intel Xeon).", "r²SCAN+rVV10 elastic constants in VASP, 6 runs (101 to 102 atoms): 621 to 1,168 s each on 16 vCPUs (AMD EPYC, Intel Xeon).", "HSE06 levels in VASP, 4 runs (101 to 102 atoms): 128 to 556 s each on 16 vCPUs (AMD EPYC).", "r²SCAN optical spectrum in VASP, 4 runs (101 to 102 atoms): 387 to 975 s each on 16 vCPUs (AMD EPYC)."]}